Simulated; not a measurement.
{"formula": "AgAu2Zn4", "space_group": "P2_1/m", "property": "electric field gradients and quadrupole couplings", "method": {"name": "r²SCAN", "program": "dft", "known_error": "These runs use's own PAW data, which differ from the ground state's."}, "notes": ["The gradients are for atoms at rest. Vzz is the tensor's principal value of largest size. A coupling is the size of eQVzz/h, for the isotope's tabulated quadrupole moment Q (Stone, IAEA, INDC(NDS)-0833, 2021). A site's number counts its element's sites in the structure's order.", "Spin–orbit coupling is left out, which can move the gradients at and beside Au. In our tests it moved some heavy elements' by next to nothing, and Bi's in Bi₂Se₃ by over half."], "caution": "Some of these results are doubtful; see the notes after them.", "structure": {"cell": {"a": 6.698, "b": 5.04, "c": 7.224, "beta": 114.27}, "sites": [["Ag", "2e", 0.2364, 0.25, 0.2132], ["Au", "2e", 0.6439, 0.25, 0.5736], ["Au", "2e", 0.7756, 0.25, 0.0125], ["Zn", "2e", -0.0031, 0.25, 0.4324], ["Zn", "2e", 0.0599, 0.25, 0.8122], ["Zn", "4f", 0.391, 0.0069, 0.7586]], "relaxed_in": "r²SCAN", "starting_structure": "a calculated one from the Alexandria database"}, "values": {"sites": {"Ag": {"Vzz_1e21_V_per_m2": 5.45, "asymmetry": 0.62}, "Au1": {"Vzz_1e21_V_per_m2": -13.3, "asymmetry": 0.11, "Vzz_axis": "at 57° to its shortest bond (to Zn)", "isotope": "197Au", "quadrupole_coupling_size_MHz": 176, "highest_NQR_line_MHz": 88.0}, "Au2": {"Vzz_1e21_V_per_m2": -10.4, "asymmetry": 0.55, "Vzz_axis": "along its bonds to Au and Zn", "isotope": "197Au", "quadrupole_coupling_size_MHz": 138, "highest_NQR_line_MHz": 72.3}, "Zn1": {"Vzz_1e21_V_per_m2": -3.82, "asymmetry": 0.19, "isotope": "67Zn", "quadrupole_coupling_size_MHz": 11.3, "highest_NQR_line_MHz": 3.36}, "Zn2": {"Vzz_1e21_V_per_m2": 2.74, "asymmetry": 0.13, "isotope": "67Zn", "quadrupole_coupling_size_MHz": 8.08, "highest_NQR_line_MHz": 2.42}, "Zn3": {"Vzz_1e21_V_per_m2": 4.41, "asymmetry": 0.46, "isotope": "67Zn", "quadrupole_coupling_size_MHz": 13.0, "highest_NQR_line_MHz": 3.76}}}, "ground_state": {"method": "r²SCAN", "program": "dft", "energy_above_hull_meV_per_atom": 72, "magnetic_order": "none"}, "notes_on_the_results": {"notes": ["By Löwdin's projections in the DFT code, Au1's d orbitals hold 9.79 electrons, and dxy + dx²−y² − (dxz + dyz)/2 − dz² is +0.03, with z along the axis of Vzz; Au2's d orbitals hold 9.77 electrons, and dxy + dx²−y² − (dxz + dyz)/2 − dz² is +0.01, with z along the axis of Vzz. These counts move charge from anions to cations, so they compare only between sites with like neighbours, and to about 0.03 electron. A positive imbalance makes Vzz more positive, but uneven p orbitals, which aren't counted, often outweigh it.", "The gradient at Au1 and Au2 is less sure than the known error says. Those of linear gold(I) were 11 to 38% too small, and those of square-planar gold(III) up to 1.9 mm/s off, most of all where the measured one is near zero.", "At Ag, Zn1, Zn2 and Zn3, a coarser mesh of k-points may change the gradient by up to a quarter, or by 0.04 × 10²¹ V/m² where it is small.", "The remaining notes are on the crystal's structure and ground state.", "Another structure of this formula, one from Alexandria in space group R-3m, lies 71 meV per atom below the crystal."]}, "run_times": {"this_property": ["r²SCAN single point with electric field gradients (14 atoms, 900 k-points): 23 s on 16 vCPUs (Intel Xeon).", "r²SCAN single point with electric field gradients on a coarser k-mesh as a check (14 atoms, 420 k-points): 52 s on 4 vCPUs (Intel Xeon).", "r²SCAN single point (14 atoms, 420 k-points): 47 s on 16 vCPUs (Intel Xeon).", "Together these used 22 vCPU-minutes."]}}